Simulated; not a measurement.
{"formula": "Na2CoGeO4", "space_group": "Pc", "property": "magnetic ground state among collinear orders", "method": {"name": "r²SCAN+U (U = 2.3 eV on Co)", "program": "dft", "known_error": "On oxides and halides with a U in our tests, it told rightly whether a magnet has a net moment or is an antiferromagnet in 158 of 184, missed measured ordered moments by 0.3 μB on average, and gave an order to 10 of 11 that really have none. Its competing phases and elements may have used one too. Put on one zero, their energies agreed within 0.13 meV per atom in nine of ten, but about one magnetic run in fifty ended in another state."}, "notes": ["The moments are spins alone, and a site's is that within a sphere whose radius is about 0.4 of its atom's shortest bond.", "A label such as O1 counts that element's sites, in the structure's order.", "In our tests on oxides, the gap in r²SCAN with a U missed measured ones by 0.5 eV on average, and was about as often too wide as too narrow."], "caution": "Some of these results are doubtful; see the notes after them.", "values": {"magnetic_order": "ferromagnetic", "kind_of_order_is_decided_in_this_method": false, "net_moment_μB_per_formula_unit": 3.0, "magnetisation_T": 0.33, "site_moments_μB": {"Co": 2.5, "O1": 0.05, "O2": 0.05, "O3": 0.04, "O4": 0.05}, "list_of_orders": [{"order": "parallel spins", "energy_meV_per_magnetic_atom": 0}, {"order": "spins opposed in half of the Co–Co pairs at 4.92 Å, all at 5.32 Å and all at 7.16 Å", "energy_meV_per_magnetic_atom": 0.0}, {"order": "spins opposed in half of the Co–Co pairs at 4.92 Å, none at 5.32 Å and all at 7.16 Å", "energy_meV_per_magnetic_atom": 0.1}, {"order": "spins opposed in half of the Co–Co pairs at 4.92 Å, all at 5.32 Å and none at 7.16 Å", "energy_meV_per_magnetic_atom": 0.1}, {"order": "spins opposed in all of the Co–Co pairs at 4.92 Å, none at 5.32 Å and none at 7.16 Å", "energy_meV_per_magnetic_atom": 0.2}]}, "measured": ["Measured on Na2CoGeO4 (phase not stated): ordered moment 3 μB (for Co, 1.2 K)."], "structure": {"cell": {"a": 5.318, "b": 5.614, "c": 8.913, "beta": 126.6}, "sites": [["Na", "2a", 0, 0.1773, 0], ["Na", "2a", 0.2577, 0.3216, 0.7552], ["Co", "2a", 0.7618, 0.3154, 0.2482], ["Ge", "2a", 0.5208, 0.1834, 0.5024], ["O", "2a", 0.1774, 0.2947, 0.2971], ["O", "2a", 0.4613, 0.1194, 0.0269], ["O", "2a", 0.6357, 0.3431, 0.7049], ["O", "2a", 0.825, 0.2059, 0.4776]], "relaxed_in": "r²SCAN+U (U = 2.3 eV on Co)", "starting_structure": "a measured one from the Crystallography Open Database"}, "ground_state": {"method": "r²SCAN+U", "program": "dft", "energy_above_hull_meV_per_atom": 0}, "notes_on_the_results": {"notes": ["By their coarse meshes of k-points, the list's energies can be several meV off.", "The lowest orders that were compared lie within 1 meV per magnetic atom of each other, so in this method the crystal would order only below about 10 K, if at all, unless other pairs of spins couple more strongly.", "The magnetic order is undecided, since the lowest states are too close to rank with confidence. One of them has opposed spins and no net moment, and the values are for another.", "This is the lowest state found from 13 collinear starts. The list's distances and energies, per Co, are from rougher runs with fewer k-points, on the structure relaxed from parallel spins. With the full k-points, and relaxed only where that promised a gain, the best other state lies within 0.1 meV per Co of it. The gap depends on the order: in r²SCAN+U and on the same k-points, another state, with opposed spins and no net moment, has a gap that is 0.16 eV wider. The list leaves out further states, from +0.7 up.", "The electrons with a U may settle in several states, and this is the lowest that a search found in this cell."]}}